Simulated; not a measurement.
{"formula": "CaMg2CrN4", "space_group": "Pmn2_1", "property": "piezoelectric response", "method": {"name": "r²SCAN, from the Berry phases and stresses of strained cells, the Born charges and the vibrations at Γ, at 0 K", "program": "dft", "known_error": "In our tests of r²SCAN on three crystals like wurtzite, d₃₃ was 2 to 20% from the measured one, and a soft crystal's coefficients, or those whose electrons' and atoms' parts largely cancel, can be much further off."}, "notes": ["The coefficients are the independent ones of one domain, in Voigt's notation, with x along a and y in the plane of a and b. e is for a held strain, and d for a free crystal. Both change sign in the inverted crystal.", "The remaining notes are on the crystal's structure and ground state.", "The gap in r²SCAN is typically 20 to 30% too narrow, by our tests."], "values": {"largest_longitudinal_e_C_per_m2": 0.94, "largest_longitudinal_d_pC_per_N": 11.2, "largest_shear_d_pC_per_N": 17.4, "size_of_hydrostatic_d_pC_per_N": 2.0, "largest_longitudinal_g_mV_m_per_N": 84.1, "largest_thickness_coupling_k2_percent": 4.3, "largest_shear_thickness_coupling_k2_percent": 9.4, "largest_clamped_film_e31f_C_per_m2": 1.34, "largest_harvesting_figure_GPa": 14.9, "e_C_per_m2": {"e15": 0.09, "e24": 0.53, "e31": 0.79, "e32": 0.27, "e33": -0.94}, "d_pC_per_N": {"d15": 1.2, "d24": 11.5, "d31": 11.1, "d32": -1.9, "d33": -11.2}, "elastic_constants_GPa": {"C11": 194, "C12": 122, "C13": 101, "C22": 164, "C23": 68.9, "C33": 172, "C44": 46.1, "C55": 72.5, "C66": 65.4}}, "structure": {"cell": {"a": 7.018, "b": 5.681, "c": 5.235}, "sites": [["Ca", "2a", 0, 0.1529, 0], ["Mg", "4b", 0.2442, 0.3312, 0.4818], ["Cr", "2a", 0, 0.8096, 0.4691], ["N", "2a", 0, 0.1183, 0.5249], ["N", "2a", 0, 0.7686, 0.1426], ["N", "4b", 0.202, 0.6775, 0.5906]], "relaxed_in": "r²SCAN", "starting_structure": "a calculated one from the Alexandria database"}, "ground_state": {"method": "r²SCAN", "program": "dft", "energy_above_hull_meV_per_atom": 24, "magnetic_order": "none"}, "notes_on_the_results": {"notes": ["The longitudinal e is largest in size along c, at −0.94 C/m². Of that, +0.88 comes from the electrons with the atoms held, and −1.82 from the atoms' shifts.", "A plate's most nearly longitudinal thickness vibration has a coupling k² of up to 4.3%, with the plate's normal along c. Along it, the static permittivity with the cell held is 13.0, and the stiffness against stretching is 172 GPa. A shear thickness vibration's k² is up to 9.4%, with the normal along (x, y, z) = (0.58, 0.00, 0.81). Its motion is along (x, y, z) = (0.76, 0.00, −0.65), with an e of 0.70 C/m² in size and a stiffness at zero field of 43.0 GPa. The static permittivity along that normal is 12.4.", "In a film that its substrate holds in the plane, the transverse coefficient e₃₁,f, which is the charge on its faces for a stretch in the plane, is up to 1.34 C/m² in size, with the film's normal along c. With that normal, e₃₁,f is +1.34 C/m² for a stretch along (x, y, z) = (1.00, 0.00, 0.00), against +0.65 for one across that. Of the +1.34, −1.06 comes from the electrons with the atoms held, and +2.40 from the atoms' shifts. The harvesting figure e₃₁,f²/ε is up to 14.9 GPa, with the normal along c, where the film's relative permittivity is 13.6.", "In size, the largest longitudinal d is 11.2 pC/N, along c. The largest voltage coefficient g of a plate with electrodes on its faces, which is d over the free crystal's permittivity, both along its normal, is 84.1 mV m/N, along c. The largest shear coefficient of any cut is 17.4 pC/N in size, with the field along (x, y, z) = (0.57, 0.00, 0.82), and the shear in a plane that contains the field. The hydrostatic coefficient, which is the polarisation that an equal pressure on all sides gives, is 2.0 pC/N in size. For a field along the polar axis, in whichever sense gives the larger result, the least of the three principal strain coefficients is −11.1 pC/N."]}, "run_times": {"this_property": ["r²SCAN DFPT Γ-point phonons, permittivity and Born charges with their ground state (16 atoms, 72 k-points, further k-points of its own for the field's response): 62 s on 16 vCPUs (Intel Xeon).", "r²SCAN single point with Berry-phase polarisation, 7 runs (16 atoms, 100 k-points): 20 to 27 s each on 4 vCPUs (Intel Xeon), summing to 2.7 min.", "Together these used 27 vCPU-minutes."]}}